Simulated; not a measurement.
{"formula": "Tb5Dy3N8", "space_group": "R-3m", "property": "effective masses", "method": {"name": "r²SCAN without spin–orbit coupling or phonons, as the bare bands' conductivity masses, averaged over each edge's carriers at 300 K", "program": "Our DFT code and BoltzTraP2 26.3.1"}, "notes": ["The distance to the next band is the least at one k-point, among the states within 0.1 eV of the edge.", "Real 4f levels, which are left out, can lie within the gap, and then take the place of a band edge.", "The remaining notes are on the crystal's structure and ground state.", "Tb and Dy are calculated as trivalent, with their 4f electrons held in the core, so those moments and levels are left out. Their PAW files are pslibrary's, regenerated with an added f projector that was set by agreement with VASP."], "caution": "Some of these results are doubtful; see the notes after them.", "structure": {"cell": {"a": 6.946, "c": 17.016}, "sites": [["Tb", "3a", 0, 0, 0], ["Tb", "3b", 0, 0, 0.5], ["Tb", "9d", 0.5, 0, 0.5], ["Dy", "9e", 0.5, 0, 0], ["N", "6c", 0, 0, 0.2505], ["N", "18h", 0.1663, 0.8337, 0.5837]], "relaxed_in": "r²SCAN", "starting_structure": "a calculated one from the Alexandria database"}, "values": {"electron_mass_mₑ": 0.17, "electron_density_of_states_mass_mₑ": 0.52, "effective_density_of_conduction_states_at_300_K_per_cm3": 9.5e+18, "conduction_bottom_at": "Γ", "distance_to_the_next_conduction_band_eV": 0.0, "hole_mass_mₑ": 0.46, "hole_density_of_states_mass_mₑ": 1.2, "effective_density_of_valence_states_at_300_K_per_cm3": 3.2e+19, "valence_top_at": "Γ", "distance_to_the_next_valence_band_eV": 0.0}, "ground_state": {"method": "r²SCAN", "program": "our DFT code", "energy_above_hull_meV_per_atom": 1, "magnetic_order_without_4f_moments": "none"}, "notes_on_the_results": {"notes": ["Three bands meet at the conduction bottom, to within 5 meV.", "Three bands meet at the valence top, to within 5 meV.", "The gap of these bands, 0.33 eV, is well under HSE06's, 0.81, so a light band's mass is probably too light.", "The remaining notes are on the crystal's structure and ground state.", "In r²SCAN, a gap as narrow as this crystal's is often half the real one, or less."], "on_the_method": {"known_error": "These bands' gap is far from HSE06's, which our tests don't cover, and a light band's mass can then be off by a factor of two or more."}}, "run_times": {"this_property": ["Our DFT code, r²SCAN single point with band energies (16 atoms, 98 k-points, bands at 32 k-points): 21 s on 4 vCPUs (Intel Xeon).", "Our DFT code, r²SCAN single point with band energies, 5 runs (16 atoms, 98 k-points): from 15 s (bands at 250 k-points) to 30 s (bands at 244 k-points) on 16 vCPUs (Intel Xeon), summing to 1.8 min.", "BoltzTraP2, band interpolation and Boltzmann transport (16 atoms, 12 bands, 612 irreducible k-points): 12 s on 4 vCPUs (AMD EPYC).", "Together these used 32 vCPU-minutes."]}}